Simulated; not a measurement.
{"formula": "Ti3Fe2Pd2As4", "space_group": "Pm", "property": "orbital make-up of the electronic states", "method": {"name": "r²SCAN, with Löwdin's projections of the states", "program": "our DFT code", "known_error": "In our tests on 61 crystals, our DFT code and VASP agreed within 0.05 eV on a centre and 1 point on a share nine times in ten, but another choice of orbitals often changes a share by 10 to 60% of itself, and typically moves a centre by 0.1 eV, or by 0.3 for an early metal's d and 0.7 for a metal's p."}, "notes": ["Our DFT code projects the states on free atoms' orbitals, made orthogonal by Löwdin's method, and our own script averages over energy, so counts and shares are approximate.", "A shell's centre is the mean energy of the middle 80% of its filled states, over all its element's atoms, and its marks are the means around their 10% and 90% points. Its count includes its share of the bonds, so a formally empty shell has one too.", "Energies are from the Fermi level, and states are counted down to −12 eV, or −17 for Ti 3d, As 4s and As 4p. A shell may have gaps between its marks, so its centre is a mean and needn't be a level. Weight in a distant band can pull a mark far out, and the centre too.", "Densities of states are of both spins, and are converged to about 5%, except beside narrow peaks and in dips. Those at the Fermi level are averaged over about 0.1 eV, so beside a steep edge they take in its tail.", "The rest of the states lies in shells that aren't named, such as most elements' outer s, or in no orbital, as between the atoms. Most metals' empty p shells aren't projected on, so their neighbours' counts and shares take in part of that weight.", "The remaining notes are on the crystal's structure and ground state.", "r²SCAN puts the magnetic metals Cr, Fe and Co too low in energy beside many of their compounds, so one that has been made can seem unstable, most of all where that element is among its competing phases.", "r²SCAN can give a metal moments that are too large, or that the real one lacks, and can choose the wrong order."], "structure": {"cell": {"a": 6.369, "b": 3.737, "c": 7.402, "beta": 92.01}, "sites": [["Ti", "1a", 0, 0, 0], ["Ti", "1a", 0.4979, 0, 0.1309], ["Ti", "1b", 0.5941, 0.5, 0.5016], ["Fe", "1a", 0.4334, 0, 0.7777], ["Fe", "1b", 0.6595, 0.5, 0.8635], ["Pd", "1a", 0.9074, 0, 0.3808], ["Pd", "1b", 0.2055, 0.5, 0.2536], ["As", "1a", 0.3108, 0, 0.4639], ["As", "1a", 0.8149, 0, 0.6979], ["As", "1b", 0.2683, 0.5, 0.9202], ["As", "1b", 0.7832, 0.5, 0.1761]], "relaxed_in": "r²SCAN", "starting_structure": "a calculated one from the Open Quantum Materials Database"}, "values": {"filled_shells": {"Ti 3d": {"electrons_per_atom": 2.9, "centre_eV": -2.22, "lower_mark_eV": -6.0, "upper_mark_eV": -0.4}, "Fe 3d": {"electrons_per_atom": 6.8, "centre_eV": -2.82, "lower_mark_eV": -4.9, "upper_mark_eV": -0.9}, "Pd 4d": {"electrons_per_atom": 9.2, "centre_eV": -3.72, "lower_mark_eV": -5.6, "upper_mark_eV": -1.7}, "As 4s": {"electrons_per_atom": 1.6, "centre_eV": -12.06, "lower_mark_eV": -12.9, "upper_mark_eV": -7.7}, "As 4p": {"electrons_per_atom": 3.9, "centre_eV": -4.15, "lower_mark_eV": -6.3, "upper_mark_eV": -1.3}}, "states_at_the_fermi_level_per_eV_per_atom": 0.23, "mean_states_per_eV_per_atom_in_ranges_from_the_fermi_level": {"−1.5 to 0 eV": 0.61, "−0.3 to 0 eV": 0.32, "0 to 0.3 eV": 0.37, "0 to 1.5 eV": 0.85}, "shares_at_the_fermi_level_percent": {"Ti 3d": 56, "Fe 3d": 21, "As 4p": 10, "Pd 4d": 7, "As 4s": 1, "the rest": 5}, "states_at_the_fermi_level_per_eV_per_atom_of_its_element": {"Ti 3d": 0.47, "Fe 3d": 0.26, "Pd 4d": 0.093, "As 4s": 0.003, "As 4p": 0.062}}, "ground_state": {"method": "r²SCAN", "program": "our DFT code", "energy_above_hull_meV_per_atom": 26, "magnetic_order": "ferromagnetic"}, "notes_on_the_results": {"notes": ["Within 1.5 eV of the Fermi level the density of states, per eV and atom and averaged over about 0.1 eV, is highest (1.21) at +1.15 eV. Within 1.5 eV of the Fermi level it is lowest (0.22) at −0.05 eV."]}, "run_times": {"this_property": ["Our DFT code, r²SCAN single point with density of states (11 atoms, 300 k-points, 1,782-point k-mesh for the density of states, spin-polarised): 3.3 min on 16 vCPUs (AMD EPYC)."]}}